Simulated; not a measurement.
{"formula": "K2PbO2", "space_group": "P-1", "property": "band gap", "method": {"name": "HSE06, without phonons or spin–orbit coupling, but for the values that name the coupling", "program": "dft", "known_error": "In our tests on 150 semiconductors to which it gave 1 to 4 eV, HSE06 missed the measured gap by 0.3 eV on average, and was up to about 1 eV too narrow in ionic ones."}, "notes": ["The change that spin–orbit coupling makes to the gap is from HSE06 made self-consistent with it.", "Coordinates of k are in the reciprocal axes of the conventional cell."], "values": {"band_gap_eV": 2.73, "gap_type": "direct", "valence_top_at": "zone-boundary point k = (0.5, 0.5, 0.5)", "conduction_bottom_at": "zone-boundary point k = (0.5, 0.5, 0.5)", "least_direct_gap_eV": 2.73, "band_gap_with_spin_orbit_eV": 2.72, "least_direct_gap_with_spin_orbit_eV": 2.72}, "structure": {"cell": {"a": 7.316, "b": 7.525, "c": 9.96, "alpha": 84.86, "beta": 70.05, "gamma": 61.23}, "sites": [["K", "2i", 0.0669, 0.452, 0.1681], ["K", "2i", 0.0793, 0.9269, 0.1736], ["K", "2i", 0.2342, 0.2736, 0.4949], ["K", "2i", 0.3956, 0.568, 0.8617], ["Pb", "2i", 0.2975, 0.7163, 0.475], ["Pb", "2i", 0.3992, 0.0598, 0.8668], ["O", "2i", 0.0568, 0.2176, 0.9857], ["O", "2i", 0.191, 0.5984, 0.3489], ["O", "2i", 0.3369, 0.4801, 0.6306], ["O", "2i", 0.4983, 0.7992, 0.0072]], "relaxed_in": "r²SCAN", "starting_structure": "a calculated one from the Materials Project"}, "ground_state": {"method": "r²SCAN", "program": "dft", "energy_above_hull_meV_per_atom": 0, "band_gap_eV": 2.22, "band_gap_with_spin_orbit_eV": 2.19, "magnetic_order": "none"}, "run_times": {"this_property": ["HSE06 single point with band energies (20 atoms, 24 k-points, bands at 4 k-points): 28 s on 32 vCPUs (AMD EPYC).", "HSE06 single point with band energies (20 atoms, 12 k-points, bands at 1 k-point): 14 s on 16 vCPUs (AMD EPYC).", "HSE06+SOC single point with band energies (20 atoms, 12 k-points, bands at 1 k-point): 93 s on 32 vCPUs (AMD EPYC).", "Together these used 68 vCPU-minutes."]}}